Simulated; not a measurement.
{"material": "amorphous SiO₂/largely crystalline HfO₂ with an oxide layer of 75% Be and 25% Mg", "family": "dipole layers between amorphous silica and largely crystalline hafnia", "design": {"dopant": "Be", "codopant": "Mg", "share": 25}, "added_cations_1e14_per_cm2": {"Be": 5.44, "Mg": 1.81}, "method": "Learned potentials made this structure. NEP89 quenched the two films, and PET-MAD relaxed them, and then, with every mass set to 25 u, melted the middle of the stack at 5000 K, held it at 3200 K for 4.5 ps, cooled it to 1400 K in 9 ps and then to 100 K, and relaxed it. r²SCAN at 500 eV (PAW, Γ point, dipole correction) then relaxed it for up to 12 steps, towards 0.12 eV/Å. Atoms tagged 0 stayed where the potentials put them, and those tagged 2 moved as one body. The undoped stacks' and crystalline oxides' values were calculated beforehand in the DFT code, with the same PAW files. A threshold shift is the vacuum step of a blank, which is the same stack with a layer of HfO₂, less this stack's.", "check_against_measurements": "This method missed its check: for six elements, differences between mean shifts were 0.32 V off, where 0.25 was allowed and predicting no change gives 0.44. That supports a large change's direction, and not its size. The other quantities are unchecked. No measured shift was compared for Be.", "limits": "There is no silicon channel, gate metal or fixed charge, and the layer was put at the interface by hand. The potentials have no explicit long-range electrostatics. PET-MAD's energies favour large dipoles more than r²SCAN's do, so it probably exaggerates differences between layers. The slab's free faces can set its gap. The melt's height is fixed by an assumed volume for each oxide, which the added thickness mostly repeats.", "note": "This is one small glass. Its step scatters from glass to glass by 0.6 to 1.2 V, depending on the layer, so only the mean of many is a prediction. A state's shares are as the DFT code divides it among the atoms, and another division would give other shares.", "zero_of_the_shifts": "The blank only adds HfO₂ to HfO₂, which should shift nothing, yet its vacuum step lies 0.26 ± 0.05 V from that of the stack with no layer, for an unknown cause. So the zero of these shifts is unsure by about that much, and those from the blank were mostly more negative than the measured ones.", "threshold_shift_of_all_cells_V": {"mean": 0.016, "standard_error": 0.08, "cells": 127, "mean_from_the_stack_with_no_layer": 0.277}, "r2SCAN": {"vacuum_step_hafnia_less_silica_eV": -0.905, "slab_gap_eV": 4.318, "highest_filled_state_shares": {"Si": 0.0, "O": 0.95, "Hf": 0.05, "Mg": 0.0, "Be": 0.0}, "lowest_empty_state_shares": {"Si": 0.0, "O": 0.37, "Hf": 0.59, "Mg": 0.01, "Be": 0.01}, "threshold_shift_V": -0.623, "largest_force_left_eV_per_angstrom": 0.103, "dopants": {"Be": {"effective_coordination_number": 3.33, "oxygen_bond_angstrom": 1.596, "share_of_its_oxygens_on_Si": 0.53, "share_of_its_oxygens_on_Hf": 0.59}, "Mg": {"effective_coordination_number": 3.87, "oxygen_bond_angstrom": 1.978, "share_of_its_oxygens_on_Si": 0.67, "share_of_its_oxygens_on_Hf": 0.78}}, "Si_O_Si_bridges": 38, "oxygens_on_one_Si": 20, "O_O_bonds": 0}, "structure_from_the_learned_potentials": {"cell_angstrom": [10.5, 10.5, 28.0], "elements": "Si O O O O O O O O O Si O Si O O Si Si Si O O O O Si O O O O O Si O O Si O O O Si Si O O O O O O O O Si O Si O O Si Si Si O Si Si Si Si O O Si O O Si O O O Si O O Si O O O Hf Hf Hf O O Hf Hf O O O O Hf O O O Hf O O Hf O O O Hf O O Hf Hf Hf O Hf O O O O Hf O Hf O O O Hf Hf O O O O Hf O Hf O Hf O O O O Hf O O O O O O O Hf O O O O Hf Hf Mg Mg O O Be Be O Be O Be O O O Be O Be", "tags": "1011111110001011000010010010010011111100010010001011111110001100110001112112111111112222111212121212212112212222211121222121221212221121112112221111111111111111", "positions_angstrom": [[6.308, 3.74, 11.664], [1.604, 3.578, 8.72], [9.105, 1.585, 9.729], [0.705, 2.69, 11.021], [7.87, 3.632, 11.861], [8.328, 9.626, 9.86], [7.882, 10.107, 13.768], [5.957, 4.751, 10.41], [5.153, 8.989, 10.82], [5.848, 6.997, 9.083], [1.526, 3.075, 7.187], [8.261, 9.441, 5.456], [9.884, 2.081, 16.935], [1.726, 1.472, 7.122], [9.293, 8.522, 12.036], [1.198, 7.078, 15.909], [8.939, 3.014, 6.102], [4.393, 4.19, 7.129], [9.164, 0.213, 7.579], [5.529, 4.785, 6.071], [3.757, 0.692, 10.449], [5.599, 0.946, 6.284], [9.341, 0.075, 5.961], [9.69, 0.745, 12.145], [7.541, 5.536, 7.64], [2.897, 3.779, 6.523], [5.383, 2.098, 16.478], [0.413, 10.182, 5.699], [8.28, 0.438, 8.899], [4.575, 7.171, 15.509], [4.138, 5.215, 8.362], [7.196, 8.347, 6.088], [1.647, 5.187, 10.864], [10.46, 9.521, 14.016], [0.829, 0.219, 10.184], [10.322, 1.35, 10.776], [1.289, 9.321, 9.524], [3.128, 5.036, 13.062], [1.435, 9.415, 7.939], [3.192, 10.084, 6.051], [8.231, 4.339, 5.399], [0.595, 0.973, 17.034], [5.116, 2.912, 7.825], [6.744, 0.899, 8.614], [8.356, 6.996, 9.891], [7.1, 5.345, 6.081], [7.702, 2.66, 7.126], [7.386, 6.855, 8.584], [2.76, 8.883, 9.978], [7.171, 6.848, 5.4], [1.784, 3.676, 10.293], [4.957, 5.749, 9.648], [4.064, 2.068, 11.157], [5.656, 2.313, 11.251], [4.138, 9.751, 9.847], [9.138, 8.334, 10.391], [9.258, 9.937, 12.988], [1.708, 10.411, 6.683], [7.702, 8.119, 7.617], [9.097, 1.572, 5.31], [4.294, 3.21, 16.139], [2.118, 7.382, 12.372], [4.488, 10.1, 8.28], [6.295, 1.896, 7.423], [0.157, 8.214, 9.86], [7.139, 6.521, 15.938], [5.653, 8.899, 6.106], [4.717, 10.113, 6.671], [10.487, 3.394, 6.613], [3.367, 3.312, 10.389], [2.674, 5.981, 11.867], [4.038, 6.437, 10.858], [4.749, 6.015, 22.69], [0.954, 6.005, 19.12], [4.869, 6.422, 17.471], [6.188, 9.518, 21.163], [2.21, 0.885, 18.463], [3.743, 5.54, 18.789], [9.175, 2.464, 18.356], [7.438, 10.396, 15.713], [1.818, 7.739, 18.548], [2.069, 8.124, 14.929], [6.459, 2.573, 18.973], [6.521, 5.782, 18.664], [2.308, 6.017, 22.638], [0.938, 2.517, 21.158], [10.0, 9.517, 22.689], [5.073, 0.768, 20.872], [0.029, 6.485, 14.943], [3.998, 8.632, 14.275], [10.466, 3.42, 16.194], [10.322, 7.767, 20.875], [5.842, 5.844, 14.387], [5.074, 7.766, 20.876], [3.597, 2.926, 14.725], [10.324, 4.268, 20.874], [1.349, 10.383, 15.309], [2.308, 2.518, 22.631], [6.027, 8.158, 17.899], [8.854, 4.266, 22.267], [6.191, 2.517, 21.168], [7.772, 4.158, 18.398], [10.0, 6.017, 22.689], [7.853, 7.369, 17.552], [8.786, 1.306, 16.018], [5.074, 4.266, 20.875], [2.349, 0.765, 20.676], [5.393, 9.711, 15.379], [0.939, 6.018, 21.163], [2.308, 9.521, 22.636], [3.601, 4.265, 22.264], [7.559, 2.52, 22.645], [7.602, 4.263, 20.682], [6.582, 0.254, 17.672], [2.152, 4.46, 18.477], [8.976, 5.008, 15.544], [7.601, 0.772, 20.683], [2.806, 10.278, 16.727], [7.6, 7.767, 20.682], [4.749, 9.516, 22.687], [3.602, 0.765, 22.261], [8.415, 8.983, 16.586], [6.188, 6.016, 21.165], [9.747, 3.843, 13.93], [3.603, 7.765, 22.265], [7.558, 9.52, 22.636], [2.051, 6.036, 16.806], [2.351, 4.269, 20.677], [1.308, 9.627, 19.087], [8.853, 7.766, 22.265], [10.002, 2.516, 22.687], [10.322, 0.766, 20.871], [5.187, 7.439, 13.054], [4.965, 4.745, 16.025], [4.749, 2.514, 22.69], [4.247, 0.799, 18.501], [2.993, 10.456, 14.076], [4.742, 9.728, 17.323], [7.559, 6.018, 22.638], [9.052, 5.715, 17.639], [1.341, 2.613, 19.07], [2.351, 7.767, 20.681], [0.938, 9.517, 21.162], [8.854, 0.766, 22.266], [0.515, 7.712, 13.356], [7.882, 1.106, 18.817], [7.681, 3.847, 16.487], [1.231, 1.723, 14.44], [3.846, 3.678, 13.334], [5.59, 1.652, 17.95], [3.132, 3.151, 17.282], [8.551, 4.215, 13.044], [3.377, 2.244, 12.588], [0.281, 2.953, 14.64], [0.625, 8.176, 16.97], [3.642, 8.087, 17.927], [5.492, 4.23, 13.044], [2.831, 1.646, 13.935], [7.785, 5.355, 13.875], [4.909, 7.704, 11.535]]}, "structure_after_r2SCAN": {"cell_angstrom": [10.5, 10.5, 28.0], "elements": "Si O O O O O O O O O Si O Si O O Si Si Si O O O O Si O O O O O Si O O Si O O O Si Si O O O O O O O O Si O Si O O Si Si Si O Si Si Si Si O O Si O O Si O O O Si O O Si O O O Hf Hf Hf O O Hf Hf O O O O Hf O O O Hf O O Hf O O O Hf O O Hf Hf Hf O Hf O O O O Hf O Hf O O O Hf Hf O O O O Hf O Hf O Hf O O O O Hf O O O O O O O Hf O O O O Hf Hf Mg Mg O O Be Be O Be O Be O O O Be O Be", "tags": "1011111110001011000010010010010011111100010010001011111110001100110001112112111111112222111212121212212112212222211121222121221212221121112112221111111111111111", "positions_angstrom": [[6.352, 3.773, 11.663], [1.604, 3.578, 8.72], [9.109, 1.594, 9.72], [0.724, 2.699, 11.015], [7.913, 3.665, 11.874], [8.325, 9.634, 9.862], [7.984, 10.197, 13.812], [5.992, 4.757, 10.39], [5.168, 8.983, 10.804], [5.848, 6.997, 9.083], [1.526, 3.075, 7.187], [8.261, 9.441, 5.456], [10.067, 2.219, 16.953], [1.726, 1.472, 7.122], [9.308, 8.568, 12.054], [1.357, 7.173, 15.918], [8.939, 3.014, 6.102], [4.393, 4.19, 7.129], [9.164, 0.213, 7.579], [5.529, 4.785, 6.071], [3.8, 0.702, 10.475], [5.599, 0.946, 6.284], [9.341, 0.075, 5.961], [9.74, 0.773, 12.139], [7.541, 5.536, 7.64], [2.897, 3.779, 6.523], [5.55, 2.194, 16.503], [0.413, 10.182, 5.699], [8.28, 0.438, 8.899], [4.734, 7.265, 15.524], [4.138, 5.215, 8.362], [7.196, 8.347, 6.088], [1.668, 5.188, 10.835], [10.572, 9.583, 14.017], [0.842, 0.243, 10.153], [10.338, 1.366, 10.756], [1.291, 9.329, 9.524], [3.122, 5.034, 13.05], [1.435, 9.415, 7.939], [3.192, 10.084, 6.051], [8.231, 4.339, 5.399], [0.775, 1.118, 17.074], [5.116, 2.912, 7.825], [6.744, 0.899, 8.614], [8.354, 7.012, 9.897], [7.1, 5.345, 6.081], [7.702, 2.66, 7.126], [7.386, 6.855, 8.584], [2.763, 8.906, 9.991], [7.171, 6.848, 5.4], [1.804, 3.674, 10.287], [4.967, 5.745, 9.647], [4.103, 2.084, 11.172], [5.693, 2.344, 11.266], [4.148, 9.76, 9.851], [9.138, 8.351, 10.41], [9.342, 9.978, 13.009], [1.708, 10.411, 6.683], [7.702, 8.119, 7.617], [9.097, 1.572, 5.31], [4.435, 3.283, 16.153], [2.112, 7.381, 12.308], [4.488, 10.1, 8.28], [6.295, 1.896, 7.423], [0.154, 8.23, 9.868], [7.266, 6.632, 15.922], [5.653, 8.899, 6.106], [4.717, 10.113, 6.671], [10.487, 3.394, 6.613], [3.386, 3.305, 10.383], [2.679, 5.978, 11.851], [4.062, 6.428, 10.867], [4.971, 6.251, 22.723], [1.203, 6.25, 19.149], [5.085, 6.547, 17.468], [6.41, 9.754, 21.197], [2.422, 1.132, 18.476], [4.01, 5.582, 18.743], [9.373, 2.634, 18.372], [7.574, 10.558, 15.746], [1.991, 8.007, 18.573], [2.231, 8.178, 14.9], [6.652, 2.754, 18.991], [6.753, 5.967, 18.666], [2.529, 6.253, 22.672], [1.159, 2.753, 21.191], [10.222, 9.753, 22.723], [5.295, 1.004, 20.905], [0.149, 6.588, 14.992], [4.174, 8.735, 14.321], [10.617, 3.54, 16.166], [10.544, 8.003, 20.909], [5.953, 5.907, 14.384], [5.296, 8.002, 20.91], [3.72, 2.97, 14.751], [10.545, 4.504, 20.907], [1.472, 10.429, 15.376], [2.529, 2.753, 22.665], [6.215, 8.303, 17.89], [9.076, 4.502, 22.3], [6.413, 2.753, 21.202], [7.988, 4.335, 18.43], [10.222, 6.252, 22.723], [8.021, 7.502, 17.496], [8.958, 1.432, 16.058], [5.295, 4.502, 20.909], [2.571, 1.001, 20.71], [5.542, 9.833, 15.424], [1.16, 6.254, 21.197], [2.529, 9.757, 22.67], [3.823, 4.5, 22.298], [7.78, 2.756, 22.679], [7.823, 4.498, 20.716], [6.761, 0.397, 17.731], [2.338, 4.652, 18.472], [9.111, 5.088, 15.525], [7.823, 1.008, 20.716], [2.969, 10.397, 16.777], [7.822, 8.003, 20.715], [4.97, 9.752, 22.721], [3.823, 1.001, 22.295], [8.577, 9.133, 16.561], [6.41, 6.252, 21.199], [9.844, 3.894, 13.904], [3.824, 8.001, 22.299], [7.78, 9.756, 22.67], [2.18, 6.112, 16.802], [2.573, 4.504, 20.711], [1.495, 9.864, 19.117], [9.074, 8.002, 22.299], [10.224, 2.751, 22.72], [10.544, 1.002, 20.905], [5.238, 7.489, 13.053], [5.095, 4.821, 16.003], [4.971, 2.75, 22.724], [4.441, 0.948, 18.546], [3.106, 10.529, 14.135], [4.911, 9.869, 17.37], [7.78, 6.254, 22.672], [9.246, 5.852, 17.61], [1.512, 2.835, 19.101], [2.572, 8.002, 20.715], [1.16, 9.753, 21.195], [9.076, 1.002, 22.3], [0.623, 7.776, 13.387], [8.074, 1.284, 18.841], [7.831, 3.981, 16.528], [1.324, 1.771, 14.47], [3.903, 3.727, 13.351], [5.783, 1.796, 17.993], [3.279, 3.214, 17.314], [8.62, 4.246, 13.047], [3.441, 2.278, 12.613], [0.392, 3.018, 14.621], [0.84, 8.362, 16.928], [3.823, 8.185, 17.933], [5.538, 4.304, 13.032], [2.918, 1.694, 13.976], [7.874, 5.392, 13.878], [4.896, 7.716, 11.544]]}, "run_times": ["melt and quench of 2 cells with the learned potential PET-MAD, 64 runs (160 atoms): 1,995 to 9,053 s each on 4 vCPUs (AMD EPYC, Intel Xeon).", "r²SCAN relaxation, 128 runs (160 atoms): 138 to 1,126 s each on 16 vCPUs (AMD EPYC, Intel Xeon).", "HSE06 single point, 4 runs (160 atoms): 583 to 738 s each on 16 vCPUs (Intel Xeon)."]}